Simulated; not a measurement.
{"formula": "C28H34N4O4", "space_group": "P-1", "property": "orbital make-up of the electronic states", "method": {"name": "r²SCAN+rVV10, with Löwdin's projections of the states", "program": "our DFT code", "known_error": "In our tests on 61 crystals, our DFT code and VASP agreed within 0.05 eV on a centre and 1 point on a share nine times in ten, but another choice of orbitals often changes a share by 10 to 60% of itself, and typically moves a centre by 0.1 eV, or by 0.3 for an early metal's d and 0.7 for a metal's p."}, "notes": ["Our DFT code projects the states on free atoms' orbitals, made orthogonal by Löwdin's method, and our own script averages over energy, so counts and shares are approximate.", "A shell's centre is the mean energy of the middle 80% of its filled states, over all its element's atoms, and its marks are the means around their 10% and 90% points. Its count includes its share of the bonds, so a formally empty shell has one too.", "What a shell has below the lowest energy that is counted, as in the 2s bands of N, O and F, is left out, so its count can be short.", "Energies are from the valence-band top, and states are counted down to −12 eV. A shell may have gaps between its marks, so its centre is a mean and needn't be a level. Weight in a distant band can pull a mark far out, and the centre too.", "The shares of the highest filled and the lowest empty state are means over any states that are degenerate with them. Those within 0.3 eV can differ, since a flatter band nearby can outweigh that state.", "The rest of the states lies in shells that aren't named, such as most elements' outer s, or in no orbital, as between the atoms.", "The remaining notes are on the crystal's structure and ground state.", "In a crystal of molecules, the gap in r²SCAN+rVV10 was typically 35 to 45% narrower than by G₀W₀ in our tests."], "values": {"filled_shells": {"C 2p": {"electrons_per_atom": 2.8, "centre_eV": -4.87, "lower_mark_eV": -9.2, "upper_mark_eV": -1.8}, "H 1s": {"electrons_per_atom": 0.7, "centre_eV": -5.08, "lower_mark_eV": -9.8, "upper_mark_eV": -2.3}, "O 2p": {"electrons_per_atom": 4.1, "centre_eV": -5.53, "lower_mark_eV": -9.4, "upper_mark_eV": -2.0}, "N 2p": {"electrons_per_atom": 3.3, "centre_eV": -3.95, "lower_mark_eV": -9.5, "upper_mark_eV": -1.4}}, "shares_within_0.3_eV_of_the_valence_band_top_percent": {"C 2p": 59, "N 2p": 23, "O 2p": 15, "H 1s": 2, "the rest": 1}, "shares_within_0.3_eV_of_the_conduction_band_bottom_percent": {"C 2p": 58, "N 2p": 22, "O 2p": 16, "H 1s": 1, "the rest": 3}, "shares_of_the_highest_filled_state_percent": {"C 2p": 54, "N 2p": 28, "O 2p": 14, "H 1s": 2, "the rest": 1}, "shares_of_the_lowest_empty_state_percent": {"C 2p": 55, "N 2p": 24, "O 2p": 17, "H 1s": 1, "the rest": 3}}, "structure": {"cell": {"a": 8.016, "b": 7.834, "c": 10.44, "alpha": 111.58, "beta": 91.11, "gamma": 97.2}, "sites": [["C", "2i", 0.0028, 0.2735, 0.3875], ["C", "2i", 0.0236, 0.719, 0.1765], ["C", "2i", 0.0439, 0.1899, 0.9159], ["C", "2i", 0.042, 0.6333, 0.6961], ["C", "2i", 0.1195, 0.8543, 0.5888], ["C", "2i", 0.1722, 0.31, 0.4489], ["C", "2i", 0.2039, 0.6674, 0.757], ["C", "2i", 0.2089, 0.788, 0.225], ["C", "2i", 0.227, 0.2641, 0.9692], ["C", "2i", 0.2808, 0.8901, 0.6494], ["C", "2i", 0.2896, 0.1728, 0.0635], ["C", "2i", 0.324, 0.7975, 0.7348], ["C", "2i", 0.4259, 0.4385, 0.4993], ["C", "2i", 0.4689, 0.2507, 0.1198], ["H", "2i", 0.0061, 0.5685, 0.1191], ["H", "2i", 0.0341, 0.7897, -0.0041], ["H", "2i", 0.0316, 0.0397, 0.8594], ["H", "2i", 0.0531, 0.2573, 0.7343], ["H", "2i", 0.0504, 0.468, 0.2869], ["H", "2i", 0.0888, 0.9269, 0.5231], ["H", "2i", 0.2086, 0.1922, 0.1494], ["H", "2i", 0.2295, 0.9371, 0.2851], ["H", "2i", 0.2355, 0.5908, 0.8195], ["H", "2i", 0.2402, 0.4148, 0.0257], ["H", "2i", 0.2567, 0.7199, 0.2899], ["H", "2i", 0.2874, 0.7636, 0.1372], ["H", "2i", 0.2805, 0.023, 0.007], ["H", "2i", 0.3063, 0.2417, 0.8814], ["H", "2i", 0.3753, 0.9891, 0.6315], ["H", "2i", 0.4462, 0.7753, 0.9643], ["H", "2i", 0.482, 0.4007, 0.1786], ["O", "2i", 0.285, 0.4397, 0.4264], ["O", "2i", 0.4842, 0.8403, 0.7906], ["N", "2i", 0.2403, 0.2363, 0.5271], ["N", "2i", 0.4053, 0.3202, 0.5603]], "relaxed_in": "r²SCAN+rVV10", "starting_structure": "a measured one from the Crystallography Open Database"}, "ground_state": {"method": "r²SCAN+rVV10", "program": "our DFT code", "energy_above_hull_meV_per_atom": 190, "magnetic_order": "none"}, "notes_on_the_results": {"notes": ["The remaining notes are on the crystal's structure and ground state.", "Its volume ends 7% smaller than in the measured structure from which it began. The calculation leaves out thermal and zero-point expansion."]}, "run_times": {"this_property": ["Our DFT code, r²SCAN+rVV10 single point with density of states (70 atoms, 48 k-points, 336-point k-mesh for the density of states): 2.1 min on 16 vCPUs (AMD EPYC)."]}}